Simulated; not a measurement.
{"guest": "Sc", "face": "C54-TiSi₂(111)", "about": "Sc in place of Ti, from the face inwards. That bears on whether it gathers at the face of a growing film of TiSi2, or is buried in it. The face was cut from the crystal with a = 4.81, b = 8.27, c = 8.54 Å, with Si outermost.", "method": "Plane-wave PAW DFT in VASP 6.6.1, with its usual datasets at 450 eV. rev-vdW-DF2 made the structures, from the proposals of the learned potential PET-MAD. RPBE, BEEF-vdW and r²SCAN+rVV10 are single points on those, with all lengths scaled to each one's own lattice. The face is an ideal one, in a small cell with no other defect, and energies are electronic unless they say otherwise. The slab is Ti18Si36, 10.6 Å thick with its lowest 15 atoms held, in a cell of 0.68 nm² by 24.4 Å. Its k-mesh is 3×2 shifted for structures and 5×4 shifted for energies, which are extrapolated from a Gaussian smearing of 0.2 eV, and have a dipole correction. The slab's runs have no spin, and each state was tested for a magnet from one start in rev-vdW-DF2. As the clean slab relaxed, an atom moved by 1.07 Å from the ideal cut. Against rev-vdW-DF2's, lengths are +0.7% in RPBE, -0.1% in BEEF-vdW, -0.4% in r²SCAN+rVV10. The guest is counted from solid Sc, and the atom that it replaces from solid Ti, which needn't be in equilibrium with this compound.", "search": "One Ti atom was replaced in each of 3 of its planes. At each site, PET-MAD relaxed 32 starts up to 1.5 Å off the site, and DFT the lowest one or two that stayed within 2.4 Å of it and left the other atoms on theirs. Any structure in which whole planes of the film had slid was set aside, even if lower, since these values are for the unfaulted film. The guest may be lower between the atoms, on top of the face, or where a neighbour has filled the site, none of which is sought here, and nor is any barrier.", "known_errors": ["Our check against measurements, mostly quoted ones, had only lone atoms in pure metals, with no halogen and only two on a lattice site. It added the interstitials' zero-point energies. For the deepest H's energy against the enthalpy of solution in the bulk, in 14 cases (H), rev-vdW-DF2 was off by a mean 0.11 eV (24% of their mean size), and by 21% in the changes between them, which met our mark. The first figure is 42% in RPBE, 52% in BEEF-vdW and 23% in r²SCAN+rVV10. For the face's state against the deepest, beside the enthalpy of segregation, in 15 cases (C, S, Si and H), rev-vdW-DF2 was off by a mean 0.29 eV (23% of their mean size), and by 56% in the changes between them, which missed our mark. The first figure is 25% in RPBE, 25% in BEEF-vdW and 30% in r²SCAN+rVV10. Those on a lattice site were off by 0.70 eV (50%) and 0.75 eV (79%), against measurements that we had marked beforehand as weak.", "In random samples, the differences between a case's states and tops moved by a mean 0.01 eV (1% of their mean size) and at most 0.10 eV, in 174 cases, with two more k-points each way in rev-vdW-DF2. Lone atoms' formation energies then moved by a mean 0.01 eV (1% of their mean size) and at most 0.14 eV, in 171 cases. The Bader charges' grid wasn't tested.", "Our DFT code, a second code with its own datasets, differed on the energies between states and tops by a mean 0.02 eV (1% of their mean size) and at most 0.14 eV, in 122 cases, and in r²SCAN+rVV10 by a mean 0.02 eV (1% of their mean size) and at most 0.15 eV, in 122 cases. It didn't repeat the formation energies.", "On lattice sites, a larger slab moved those differences in rev-vdW-DF2 by a mean 0.11 eV (13% of their mean size) and at most 0.53 eV, in 18 cases, and the formation energies by a mean 0.09 eV (5% of their mean size) and at most 0.59 eV, in 20 cases.", "Between the atoms, a larger slab moved those differences in rev-vdW-DF2 by a mean 0.08 eV (4% of their mean size) and at most 0.37 eV, in 9 cases, and the formation energies by a mean 0.05 eV (4% of their mean size) and at most 0.20 eV, in 9 cases.", "With three times the starts, on the same potential, 1 of 119 states and 1 of 15 tops were new or over 0.05 eV lower."], "sites": [{"site_under_the_outermost_atoms_Å": 1.0, "the_guest_lies": "in the site", "formation_energy_eV": {"rev-vdW-DF2": 0.05, "RPBE": 0.14, "BEEF-vdW": 0.12, "r²SCAN+rVV10": 0.13, "range": "0.09 eV, 82% of their mean size", "signs": "agree"}, "energy_over_that_at_4.7_Å_eV": {"rev-vdW-DF2": -0.57, "RPBE": -0.59, "BEEF-vdW": -0.6, "r²SCAN+rVV10": -0.65, "range": "0.08 eV, 13% of their mean size", "signs": "agree"}, "in_rev-vdW-DF2": {"move_off_the_site_Å": 0.24, "height_over_the_clean_face's_outermost_atoms_Å": -0.73, "nearest_neighbours_Å": {"Si": [2.57, 2.63, 2.66, 2.73, 2.76, 2.91, 2.93, 2.98], "Ti": [3.19, 3.27]}, "bader_charge_e": 1.31, "largest_move_of_a_film_atom_Å": 0.25, "it_and_its_neighbours_Å": "Sc 0.00 0.00 -0.73; Si -1.59 -2.02 -0.71; Si -1.83 1.71 0.08; Si 2.42 1.09 -0.61; Si -0.84 -1.08 -3.10; Si 2.37 -1.22 0.00; Si 0.78 0.87 -3.40; Si -1.54 1.93 -2.31; Si 2.23 -1.11 -2.37; Ti 0.83 2.89 -1.78; Ti -3.10 -0.09 -1.77"}}, {"site_under_the_outermost_atoms_Å": 1.8, "the_guest_lies": "in the site", "formation_energy_eV": {"rev-vdW-DF2": -0.06, "RPBE": 0.05, "BEEF-vdW": 0.04, "r²SCAN+rVV10": 0.03, "range": "0.11 eV, of values near zero", "signs": "differ"}, "energy_over_that_at_4.7_Å_eV": {"rev-vdW-DF2": -0.68, "RPBE": -0.68, "BEEF-vdW": -0.69, "r²SCAN+rVV10": -0.76, "range": "0.08 eV, 11% of their mean size", "signs": "agree"}, "in_rev-vdW-DF2": {"move_off_the_site_Å": 0.17, "height_over_the_clean_face's_outermost_atoms_Å": -1.59, "nearest_neighbours_Å": {"Si": [2.67, 2.7, 2.7, 2.74, 2.79, 2.89, 2.91, 2.92, 3.03, 3.07], "Ti": [3.09, 3.16, 3.19]}, "bader_charge_e": 1.32, "largest_move_of_a_film_atom_Å": 0.15, "it_and_its_neighbours_Å": "Sc 0.00 0.00 -1.59; Si 1.59 2.01 -2.36; Si 1.60 -1.93 -0.59; Si -2.36 -1.04 -2.39; Si -0.05 -2.04 -3.41; Si -2.28 1.21 -0.52; Si 1.59 1.82 0.00; Si 2.25 -1.03 -3.11; Si -1.53 1.98 -3.10; Si 0.77 0.87 -4.39; Si -2.37 -1.17 -0.02; Ti -0.77 -2.93 -0.96; Ti -0.63 3.03 -0.95; Ti 3.13 0.03 -0.96"}}, {"site_under_the_outermost_atoms_Å": 4.7, "the_guest_lies": "in the site", "formation_energy_eV": {"rev-vdW-DF2": 0.62, "RPBE": 0.72, "BEEF-vdW": 0.72, "r²SCAN+rVV10": 0.78, "range": "0.16 eV, 23% of their mean size", "signs": "agree"}, "in_rev-vdW-DF2": {"move_off_the_site_Å": 0.02, "height_over_the_clean_face's_outermost_atoms_Å": -4.67, "nearest_neighbours_Å": {"Si": [2.6, 2.62, 2.62, 2.63, 2.68, 2.78, 2.82, 2.82, 2.83, 2.86], "Ti": [3.17, 3.18, 3.24]}, "bader_charge_e": 1.23, "largest_move_of_a_film_atom_Å": 0.09, "it_and_its_neighbours_Å": "Sc 0.00 0.00 -4.67; Si 2.40 0.95 -4.35; Si -0.82 -1.05 -6.92; Si -1.58 -2.07 -4.35; Si 0.08 2.07 -3.05; Si -0.75 -0.96 -2.28; Si -2.22 1.03 -3.36; Si 0.83 0.93 -7.20; Si -1.52 1.98 -5.98; Si 2.28 -1.05 -5.97; Si 1.57 -2.00 -3.35; Ti 0.85 2.92 -5.58; Ti -3.04 -0.05 -5.59; Ti 0.70 -3.03 -5.58"}}], "run_times": ["rev-vdW-DF2 single points on a crystal at several volumes in VASP, 3 runs (2 to 6 atoms): 442 to 784 s each on 16 vCPUs (AMD EPYC).", "RPBE single points on a crystal at several volumes in VASP, 3 runs (2 to 6 atoms): 56 to 281 s each on 16 vCPUs (AMD EPYC).", "BEEF-vdW single points on a crystal at several volumes in VASP, 3 runs (2 to 6 atoms): 542 to 917 s each on 16 vCPUs (AMD EPYC).", "r²SCAN+rVV10 single points on a crystal at several volumes in VASP, 3 runs (2 to 6 atoms): 160 to 1,004 s each on 16 vCPUs (AMD EPYC).", "a search with the learned potential PET-MAD, 4 runs (54 atoms): 40 to 71 s each on 16 vCPUs (AMD EPYC, Intel Xeon).", "rev-vdW-DF2 relaxation of a slab in VASP, with the learned potential PET-MAD choosing the steps, 5 runs (54 atoms): 446 to 1,123 s each on 16 vCPUs (AMD EPYC).", "rev-vdW-DF2 single point on a slab in VASP, with Bader's charges by critic2, 4 runs (54 atoms): 620 to 2,174 s each on 16 vCPUs (AMD EPYC, Intel Xeon).", "RPBE, BEEF-vdW and r²SCAN+rVV10 single points on a slab in VASP, 4 runs (54 atoms): 1,650 to 9,076 s each on 16 vCPUs (AMD EPYC, Intel Xeon).", "rev-vdW-DF2 test for spin in VASP, 4 runs (54 atoms): 1,102 to 4,281 s each on 16 vCPUs (AMD EPYC, Intel Xeon)."]}